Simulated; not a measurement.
{"formula": "NaPO3", "space_group": "P2_1/c", "property": "Bader charges", "method": {"name": "r²SCAN, with Bader's analysis of the density", "program": "our DFT code", "known_error": "In our tests on over 100 crystals, our DFT code's and VASP's mean charges of an element differed by 0.01 e in the median, and by about 0.3 e at most, in perchlorates, where our DFT code's match a calculation with all the electrons."}, "notes": ["A Bader charge is not an oxidation state: in a salt it's usually smaller, and in an alloy it also counts how the atoms share the space.", "Our own script averages the atoms' charges, and gives any maximum of the density on a bond between two like atoms of a non-metal or metalloid to those atoms.", "The remaining notes are on the crystal's structure and ground state.", "A real form can lie above another if it is made at high pressure or temperature. DFT can also misrank two forms, as r²SCAN puts rutile above anatase, and hcp Co above bcc.", "The gap in r²SCAN is typically 20 to 30% too narrow, by our tests."], "caution": "The crystal's structure or ground state is in some doubt; see the notes after the results.", "values": {"mean_charges_e": {"Na": 0.9, "P": 3.86, "O": -1.59}, "mean_basin_volumes_Å3": {"Na": 8.7, "P": 2.9, "O": 17.4}}, "structure": {"cell": {"a": 7.624, "b": 5.978, "c": 13.127, "beta": 121.14}, "sites": [["Na", "4e", 0.1964, 0.07, 0.3041], ["Na", "4e", 0.1882, 0.6721, 0.5014], ["P", "4e", 0.2776, 0.1561, 0.596], ["P", "4e", 0.3418, 0.575, 0.311], ["O", "4e", 0.1543, 0.6479, 0.3105], ["O", "4e", 0.1805, 0.1446, 0.1157], ["O", "4e", 0.1911, 0.0636, 0.4746], ["O", "4e", 0.2858, 0.5536, 0.1748], ["O", "4e", 0.4549, 0.1273, 0.8784], ["O", "4e", 0.4812, 0.7026, 0.8492]], "relaxed_in": "r²SCAN", "starting_structure": "a measured one from the Crystallography Open Database"}, "ground_state": {"method": "r²SCAN", "program": "our DFT code", "energy_above_hull_meV_per_atom": 7, "magnetic_order": "none"}, "notes_on_the_results": {"notes": ["The remaining notes are on the crystal's structure and ground state.", "The crystal lies 7 meV per atom above another structure of this formula, one from the Materials Project in space group P-1."]}, "run_times": {"this_property": ["Our DFT code, r²SCAN single point with Bader charges (40 atoms, 80 k-points): 26 s on 16 vCPUs (AMD EPYC)."]}}